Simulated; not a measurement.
{"formula": "KCu3S2", "space_group": "C2/m", "property": "an insulator's gap by self-consistent GW, with excitons in the screening", "method": {"name": "QSGW with the vertex, starting from the crystal as relaxed in r²SCAN", "program": "VASP 6.6.1; our DFT code", "as_run": ["QSGW with the vertex, by VASP on top of our DFT code's G₀W₀, on the structure that r²SCAN relaxed in our DFT code, without spin–orbit coupling or phonons. Starting from HSE06, the levels and orbitals are iterated in both G and the screening, first plainly and then with the attraction between electrons and holes in the screening."], "in_general": "Quasiparticle self-consistent GW, with a vertex that adds the attraction between electrons and holes to its screening, and so removes most of plain QSGW's excess. A like method missed measured gaps by 0.3 eV on average over 101 crystals (Großmann and colleagues, 2025). Spin–orbit coupling and phonons, which both narrow gaps, are left out. Our DFT code calculates the first step and VASP the further cycles. Our own scripts extrapolate the first step in plane waves and k-points, add the cycles' change, corrected for their coarse mesh, and interpolate onto denser bands.", "caveats": ["The vertex's step is from 12 k-points, with 52 filled bands and 16 empty ones. The numerical error is about ±0.35 eV, its largest part from the vertex's bands and cycles.", "Where copper's filled d levels form the valence top the vertex makes the gap too narrow, by 0.2 eV in our one test and by 0.4 to 0.8 in two published ones."]}, "notes": ["QSGW with the vertex, by VASP on top of our DFT code's G₀W₀, on the structure that r²SCAN relaxed in our DFT code, without spin–orbit coupling or phonons. Starting from HSE06, the levels and orbitals are iterated in both G and the screening, first plainly and then with the attraction between electrons and holes in the screening.", "The attraction between electrons and holes makes the electrons screen more strongly, and that is what narrows the gap.", "Where copper's filled d levels form the valence top the vertex makes the gap too narrow, by 0.2 eV in our one test and by 0.4 to 0.8 in two published ones."], "structure": {"cell": {"a": 14.52, "b": 3.869, "c": 8.246, "beta": 113.04}, "sites": [["K", "4i", 0.1338, 0, 0.0434], ["Cu", "4i", 0.0649, 0, 0.4115], ["Cu", "4i", 0.31, 0, 0.5799], ["Cu", "4i", 0.4061, 0, 0.3614], ["S", "4i", 0.1935, 0, 0.691], ["S", "4i", 0.4774, 0, 0.7589]], "relaxed_in": "r²SCAN", "starting_structure": "a measured one from the Crystallography Open Database"}, "values": {"band_gap_by_QSGW_with_the_vertex_in_eV": null, "least_direct_gap_by_QSGW_with_the_vertex_in_eV": null}, "notes_on_the_results": {"notes": ["Band gap by QSGW with the vertex: not settled. It is roughly 1.8 eV, but the error is too large to count it.", "Between the two edge states HSE06 gives a gap of 1.53 eV, one step of GW from it gives 1.58, QSGW gives 1.98 and QSGW with the vertex gives 1.79."]}, "run_times": {"this_calculation": ["Our DFT code, G₀W₀@HSE06 quasiparticle energies with their ground state (12 atoms, 15 k-points, 562 bands, 100 eV screening cutoff): 85 s on 4 vCPUs (AMD EPYC).", "Our DFT code, G₀W₀@HSE06 quasiparticle energies with their ground state (12 atoms, 30 k-points, 562 bands, 100 eV screening cutoff): 47 s on 16 vCPUs (Intel Xeon).", "Our DFT code, G₀W₀@r²SCAN quasiparticle energies with their ground state, 3 runs (12 atoms, 3 k-points): from 13 s (562 bands, 100 eV screening cutoff) to 32 s (1,104 bands, 165 eV screening cutoff) on 4 vCPUs (AMD EPYC), summing to 66 s.", "Our DFT code, G₀W₀@r²SCAN quasiparticle energies with their ground state (12 atoms, 3 k-points, 2,107 bands, 260 eV screening cutoff): 21 s on 16 vCPUs (AMD EPYC).", "Our DFT code, r²SCAN single point with band energies, 2 runs (12 atoms, 108 k-points): 12 s (bands at 3 k-points) and 17 s (bands at 11 k-points) on 4 vCPUs (AMD EPYC)."]}}